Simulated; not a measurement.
{"formula": "Sc3Co", "space_group": "Immm", "property": "Bader charges", "method": {"name": "r²SCAN, with Bader's analysis of the density", "program": "our DFT code", "known_error": "In our tests on over 100 crystals, our DFT code's and VASP's mean charges of an element differed by 0.01 e in the median, and by about 0.3 e at most, in perchlorates, where our DFT code's match a calculation with all the electrons."}, "notes": ["A Bader charge is not an oxidation state: in a salt it's usually smaller, and in an alloy it also counts how the atoms share the space.", "Our own script averages the atoms' charges, and gives any maximum of the density on a bond between two like atoms of a non-metal or metalloid to those atoms.", "Electrons between the atoms, as in an electride, count as an atom's unless the density has a maximum there.", "The remaining notes are on the crystal's structure and ground state.", "r²SCAN puts the magnetic metals Cr, Fe and Co too low in energy beside many of their compounds, so one that has been made can seem unstable, most of all where that element is among its competing phases.", "r²SCAN can give a metal moments that are too large, or that the real one lacks, and can choose the wrong order."], "caution": "Some of these results are doubtful; see the notes after them.", "values": {"mean_charges_e": {"Sc": null, "Co": -2.54}, "mean_basin_volumes_Å3": {"Sc": 15.4, "Co": 30.3}, "electrons_outside_the_atoms_per_formula_unit": null}, "structure": {"cell": {"a": 3.301, "b": 4.866, "c": 9.939}, "sites": [["Sc", "2a", 0, 0, 0], ["Sc", "4j", 0.5, 0, 0.2988], ["Co", "2c", 0.5, 0.5, 0]], "relaxed_in": "r²SCAN", "starting_structure": "a calculated one from the Alexandria database"}, "ground_state": {"method": "r²SCAN", "program": "our DFT code", "energy_above_hull_meV_per_atom": 35, "magnetic_order": "ferrimagnetic"}, "notes_on_the_results": {"notes": ["The density has maxima away from the nuclei, whose 0.45 electrons per formula unit belong to no atom.", "Some are so faint that a small change of the density could remove them. Sc has +1.00 e with them and about +0.85 without, so its charge is not settled.", "The basins leave out 4% of the cell, where the density is under 0.001 electrons per bohr³ or belongs to no atom.", "The remaining notes are on the crystal's structure and ground state.", "Another structure of this formula, one built by analogy with a form of Y₃Co, in space group P2_12_12_1, lies 19 meV per atom below the crystal.", "Another structure of this formula, in space group Pnma, lies 16 meV per atom below the crystal."]}, "run_times": {"this_property": ["Our DFT code, r²SCAN single point with Bader charges (4 atoms, 3,840 k-points, spin-polarised): 55 s on 16 vCPUs (Intel Xeon)."]}}